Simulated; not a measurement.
{"formula": "Ca6Ni2Ag", "space_group": "Immm", "property": "relaxed structure and formation energy", "method": {"name": "r²SCAN", "program": "dft", "known_error": "On alloys and other crystals with few anions or none in our tests, it missed measured formation enthalpies by 0.05 eV per atom and volumes by 1.5% on average. Its competing phases and elements may have used any of our builds. Put on one zero, their energies agreed within 0.13 meV per atom in nine of ten, but about one magnetic run in fifty ended in another state."}, "notes": ["A learned potential took the relaxation's first steps, and DFT finished it. No distortion of lower symmetry was looked for, except any that an order of spins or orbitals brings, so the crystal may be unstable against one.", "The hull is built from a list of measured and predicted phases of these elements, in the same method. Most of those were relaxed by a learned potential and then loosely by DFT, which in a few left the potential's cell as it was.", "In our tests the cohesive energies of 22 transition metals missed by 0.4 eV per atom on average, and a compound carries its elements' errors in proportion.", "The states at the Fermi level are averaged over about 0.1 eV.", "A label such as Ca1 counts that element's sites, in the structure's order.", "The formation energy is relative to fcc Ca, ferromagnetic fcc Ni and fcc Ag.", "Our list of phases has no other structure of this formula, so none was compared."], "structure": {"cell": {"a": 9.725, "b": 9.97, "c": 10.468}, "sites": [["Ca", "8l", 0, 0.2977, 0.2224], ["Ca", "8m", 0.1933, 0, 0.1764], ["Ca", "8n", 0.2927, 0.3189, 0], ["Ni", "4g", 0, 0.1168, 0], ["Ni", "4i", 0, 0, 0.3908], ["Ag", "2b", 0, 0.5, 0.5], ["Ag", "2d", 0.5, 0, 0.5]], "relaxed_in": "r²SCAN", "before_relaxation": {"source": "a calculated one from the Alexandria database", "space_group": "Immm", "cell": {"a": 9.68, "b": 9.958, "c": 10.556}, "sites": [["Ca", "8l", 0, 0.2965, 0.2269], ["Ca", "8m", 0.1938, 0, 0.1762], ["Ca", "8n", 0.2895, 0.3182, 0], ["Ni", "4g", 0, 0.1213, 0], ["Ni", "4i", 0, 0, 0.3887], ["Ag", "2b", 0, 0.5, 0.5], ["Ag", "2d", 0.5, 0, 0.5]]}}, "values": {"formation_energy_eV_per_atom": -0.082, "energy_above_hull_meV_per_atom": 54, "cohesive_energy_eV_per_atom": 2.82, "band_gap_eV": 0.0, "states_at_fermi_level_per_eV_per_atom": 0.67, "unenhanced_sommerfeld_coefficient_mJ_per_K2_per_mol_of_atoms": 1.58, "density_g_per_cm3": 3.05, "volume_Å3_per_atom": 28.19, "magnetic_order": "none", "dimensions_of_bonding": 3, "is_polar": false, "nearest_neighbours_Å": {"Ni–Ni": 2.29, "Ca–Ni": 2.88, "Ca–Ag": 3.08}, "neighbours": {"Ca1": "2 Ni at 2.95 and 3.45 Å, 2 Ag at 3.08 and 3.54 Å and 8 Ca at 3.55 to 3.75 Å", "Ca2": "3 Ni (2 at 2.88 and 1 at 2.93 Å), 1 Ag at 3.51 Å and 10 Ca at 3.55 to 3.84 Å", "Ca3": "3 Ni (2 at 2.94 and 1 at 3.49 Å, the nearest two 46° apart), 2 Ag at 3.37 and 3.77 Å and 9 Ca at 3.61 to 3.84 Å", "Ni1 and Ni2": "1 Ni at 2.29 to 2.33 Å and 8 Ca (6 at 2.88 to 2.95 and 2 at 3.45 to 3.49 Å)", "Ag1": "12 Ca (4 at 3.51, 4 at 3.54 and 4 at 3.77 Å) [icosahedron]", "Ag2": "8 Ca (4 at 3.08 and 4 at 3.37 Å)"}, "shortest_distances_of_other_pairs_Å": {"Ni–Ag": 3.82}, "lowest_mixture_of_other_formulas": [{"formula": "Ca3Ni2", "space_group": "C2/m", "share_of_atoms": 0.556, "formation_energy_eV_per_atom": -0.102, "structure_is_from": "our own calculations"}, {"formula": "Ca3Ag", "space_group": "Pnma", "share_of_atoms": 0.444, "formation_energy_eV_per_atom": -0.178, "structure_is_by_analogy": true}], "energy_above_that_mixture_meV_per_atom": 54}, "notes_on_the_results": {"notes": ["No lower state came from starting with parallel or opposed spins. The first, coarse run had moments, which died in the relaxation."]}, "run_times": {"relaxation_and_ground_state": ["The learned potential PET-OMat, first guess at the structure, which DFT may not use (18 atoms): 9 s on 4 vCPUs (AMD EPYC).", "r²SCAN single point, 3 runs (18 atoms): from 22 s (72 k-points, light settings) to 58 s (3×3×3 k-mesh, spin-polarised) on 4 vCPUs (AMD EPYC), summing to 1.7 min.", "r²SCAN single point, 9 runs: from 11 s (18 atoms, 192 k-points) to 66 s (36 atoms, 32 k-points, spin-polarised, light settings) on 16 vCPUs, summing to 4.0 min.", "r²SCAN relaxation, 2 runs (18 atoms, 96 k-points, spin-polarised, 5 steps): 30 to 40 s each on 16 vCPUs (AMD EPYC).", "r²SCAN single point with band energies (18 atoms, 96 k-points, bands at 107 k-points): 20 s on 16 vCPUs (AMD EPYC).", "Together these used 96 vCPU-minutes."]}}